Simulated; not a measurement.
{"material": "amorphous Mg₀.₆Sr₀.₄O₀.₆₁N₀.₂₆ on GaN", "family": "amorphous insulators on GaN and silicon carbide", "design": {"channel": "GaN", "host": "Mg", "guest": "Sr", "share": 0.4, "nitrogen": 0.3}, "what": "one cell of amorphous Mg₀.₆Sr₀.₄O₀.₆₁N₀.₂₆", "formula": "Mg39Sr26N18O38", "method": "Quenched from the melt with the learned potential PET-MAD, which also gave the vibrations, and relaxed with its cell in r²SCAN (our DFT code). The gap with vibrations is from one snapshot, so its difference from the gap at rest is noisy. A gap is at Γ. It passes over one filled level for every 20 anions, and up to as many empty ones that are spread over fewer than ten atoms. The optical permittivity is from r²SCAN in VASP.", "check_against_measurements": {"summary": "Barriers for holes were compared with 18 photoemission values from three groups, mostly of simple oxides on GaN. A change of insulator within one group's values was 0.63 eV off, against 1.03 eV for predicting no change, but among the metal oxides alone it was hardly better than predicting no change. Barriers for electrons failed the same check (1.6 eV off, no better than no change), and oxynitrides, the interface's own dipole and the other properties are unchecked.", "properties": {"barrier for holes": {"bar": "missed, with an error in a change of 0.63 eV, where 0.5 was allowed and predicting no change gives 1.03", "least_change_taken_as_resolved": "0.65 eV"}}, "failed": {"barrier for electrons": "an error in a change of 1.63 eV, against a bar of 0.50 and 1.60 for predicting no change"}}, "known_limit": "Against 12 measured cases on GaN and SiC, ten of this method's conduction edges were within about 0.8 eV, as often high as low. MgO's was about 3 eV too low, and that of an oxide of Al and Ti 1.5 eV too high. So a change in the barrier for electrons between insulators was no better than predicting none.", "caveats": ["By our own rule, a cell is partly crystallised if its cations' strongest Bragg peak is over half a perfect crystal's. Glassy ones have 0.15 to 0.4 of it, and some lie between.", "The hybrid's gaps of these glasses can miss those of real films by about 2 eV either way. Silica's is 9.9 eV against a measured 8.9 (Afanas'ev and Stesmans, 2000), and MgO's barriers on GaN are 2.3 eV for holes and 0.1 for electrons, against a measured 1.2 and 2.8 (Supardan and colleagues, 2019)."], "quench_ps": 14.4, "partly_crystallised": false, "density_g_cm3": 3.515, "optical_permittivity_zz": 4.045, "gap_ev": {"r2scan": 1.207, "hse06": 1.825, "dielectric_dependent_pbe0": 2.507, "dielectric_dependent_pbe0_with_vibrations": 2.462}, "cations": {"Mg": {"anions_around": 3.872, "median_bond_angstrom": 2.038}, "Sr": {"anions_around": 5.192, "median_bond_angstrom": 2.578}}, "largest_force_left_ev_angstrom": 0.029, "structure_from_learned_potential": {"lattice_angstrom": [[12.469, 0.0, 0.0], [0.0, 12.469, 0.0], [0.0, 0.0, 12.469]], "sites_fractional": [["Mg", 0.3727, 0.8658, 0.4421], ["Mg", 0.7357, 0.0522, 0.6429], ["N", 0.963, 0.7349, 0.8445], ["Mg", 0.3149, 0.0547, 0.5248], ["N", 0.5963, 0.0742, 0.2394], ["N", 0.321, 0.0766, 0.156], ["O", 0.7444, 0.2792, 0.1283], ["Mg", 0.925, 0.9003, 0.2022], ["Mg", 0.3588, 0.0162, 0.0015], ["O", 0.9349, 0.7461, 0.2493], ["Mg", 0.7977, 0.2324, 0.9885], ["N", 0.8554, 0.9733, 0.7102], ["Mg", 0.0983, 0.9883, 0.3782], ["N", 0.844, 0.8685, 0.0528], ["N", 0.6258, 0.6331, 0.4794], ["O", 0.4011, 0.1244, 0.8734], ["Mg", 0.8523, 0.3456, 0.2282], ["Sr", 0.5565, 0.9877, 0.8366], ["O", 0.112, 0.1414, 0.3455], ["Mg", 0.7578, 0.6075, 0.5771], ["O", 0.406, 0.3289, 0.0469], ["O", 0.3221, 0.8113, 0.7692], ["Sr", 0.0162, 0.0856, 0.627], ["O", 0.2271, 0.9378, 0.4538], ["Sr", 0.2263, 0.546, 0.5274], ["Mg", 0.2028, 0.5844, 0.0355], ["O", 0.6761, 0.7171, 0.2029], ["O", 0.2805, 0.3021, 0.2641], ["Mg", 0.6549, 0.2143, 0.8167], ["O", 0.9694, 0.9829, 0.4639], ["O", 0.5313, 0.3209, 0.7735], ["Mg", 0.0727, 0.3384, 0.0407], ["Mg", 0.8482, 0.0649, 0.4031], ["Sr", 0.3157, 0.2961, 0.4635], ["Sr", 0.4862, 0.7438, 0.1441], ["Mg", 0.2617, 0.1398, 0.2968], ["O", 0.5027, 0.5847, 0.2681], ["N", 0.3384, 0.6446, 0.9446], ["Mg", 0.2045, 0.274, 0.7085], ["Mg", 0.4183, 0.792, 0.9013], ["O", 0.4288, 0.9524, 0.5729], ["O", 0.0804, 0.9403, 0.2232], ["Sr", 0.6565, 0.804, 0.5972], ["Mg", 0.148, 0.3929, 0.2734], ["N", 0.7943, 0.489, 0.2865], ["Mg", 0.3258, 0.2641, 0.9148], ["Sr", 0.3781, 0.4603, 0.2051], ["Mg", 0.3274, 0.6459, 0.7706], ["O", 0.5426, 0.7997, 0.7651], ["Sr", 0.8666, 0.0208, 0.9086], ["N", 0.6881, 0.1096, 0.9434], ["N", 0.3832, 0.7144, 0.5277], ["Sr", 0.1343, 0.7442, 0.2393], ["Mg", 0.1109, 0.1317, 0.9344], ["O", 0.6035, 0.1231, 0.6903], ["Mg", 0.4234, 0.8193, 0.6538], ["O", 0.9439, 0.2575, 0.5356], ["O", 0.8488, 0.2206, 0.3347], ["O", 0.1161, 0.3864, 0.4317], ["Mg", 0.4435, 0.0115, 0.2536], ["Mg", 0.5713, 0.6502, 0.7917], ["Mg", 0.1897, 0.9827, 0.1195], ["Mg", 0.4861, 0.6963, 0.3883], ["O", 0.3004, 0.3742, 0.8019], ["Mg", 0.6604, 0.5902, 0.3187], ["Mg", 0.0132, 0.3946, 0.5564], ["O", 0.8768, 0.4957, 0.5692], ["O", 0.9604, 0.1897, 0.9813], ["Sr", 0.9916, 0.1389, 0.1809], ["O", 0.4623, 0.5576, 0.7304], ["N", 0.0897, 0.6967, 0.0542], ["O", 0.3971, 0.4453, 0.5464], ["O", 0.7092, 0.634, 0.7212], ["N", 0.0142, 0.3408, 0.1959], ["Sr", 0.7833, 0.3663, 0.457], ["N", 0.4817, 0.9019, 0.0002], ["O", 0.1882, 0.6101, 0.7165], ["O", 0.0985, 0.9139, 0.702], ["O", 0.8529, 0.6106, 0.0351], ["Sr", 0.6707, 0.8886, 0.3224], ["Mg", 0.0167, 0.2564, 0.392], ["N", 0.3146, 0.1811, 0.6312], ["Sr", 0.6629, 0.9559, 0.0812], ["Mg", 0.2957, 0.2364, 0.1208], ["Sr", 0.9711, 0.3179, 0.8131], ["Sr", 0.9931, 0.6246, 0.6717], ["O", 0.7784, 0.3126, 0.8526], ["Sr", 0.183, 0.7973, 0.5811], ["Sr", 0.7065, 0.5027, 0.09], ["Sr", 0.1695, 0.7907, 0.8854], ["O", 0.1984, 0.5304, 0.1968], ["O", 0.1009, 0.3982, 0.6822], ["Sr", 0.5513, 0.195, 0.0795], ["O", 0.1944, 0.245, 0.0043], ["Sr", 0.9842, 0.5452, 0.1684], ["O", 0.108, 0.1728, 0.7822], ["Sr", 0.6826, 0.4501, 0.7739], ["Sr", 0.5506, 0.0803, 0.4769], ["Mg", 0.976, 0.7964, 0.0039], ["Mg", 0.8164, 0.7275, 0.1433], ["Sr", 0.2497, 0.0164, 0.7691], ["N", 0.0718, 0.4634, 0.9356], ["Sr", 0.4451, 0.4797, 0.9231], ["N", 0.7278, 0.9831, 0.4949], ["Mg", 0.4179, 0.4056, 0.6954], ["O", 0.3788, 0.1141, 0.3946], ["Mg", 0.9917, 0.6027, 0.9424], ["Mg", 0.4518, 0.1842, 0.7251], ["Mg", 0.1712, 0.4758, 0.8039], ["Mg", 0.9622, 0.862, 0.7486], ["N", 0.4683, 0.8503, 0.3137], ["N", 0.1833, 0.9851, 0.9595], ["O", 0.8367, 0.0202, 0.2495], ["O", 0.6198, 0.5668, 0.9218], ["O", 0.8472, 0.7445, 0.5636], ["Mg", 0.7367, 0.1494, 0.2375], ["Sr", 0.9123, 0.6454, 0.4091], ["O", 0.0824, 0.6636, 0.4864], ["Mg", 0.8662, 0.9002, 0.547], ["Mg", 0.4814, 0.5813, 0.5649], ["Sr", 0.7701, 0.7216, 0.8911]]}, "structure_after_r2scan": {"lattice_angstrom": [[12.384, 0.032, -0.207], [0.032, 12.438, 0.225], [-0.207, 0.225, 12.539]], "sites_fractional": [["Mg", 0.3734, 0.8663, 0.4443], ["Mg", 0.736, 0.0528, 0.6421], ["N", 0.9647, 0.7345, 0.8555], ["Mg", 0.3171, 0.0504, 0.528], ["N", 0.5947, 0.08, 0.2342], ["N", 0.3154, 0.0767, 0.1554], ["O", 0.75, 0.2839, 0.1195], ["Mg", 0.9239, 0.9045, 0.2006], ["Mg", 0.3553, 0.0131, 0.0035], ["O", 0.9338, 0.751, 0.2539], ["Mg", 0.7998, 0.231, 0.9819], ["N", 0.8582, 0.9745, 0.711], ["Mg", 0.0966, 0.9912, 0.3806], ["N", 0.8445, 0.8676, 0.0526], ["N", 0.6279, 0.6338, 0.4824], ["O", 0.4, 0.1263, 0.8765], ["Mg", 0.8571, 0.3502, 0.2254], ["Sr", 0.5567, 0.984, 0.8368], ["O", 0.1125, 0.1454, 0.3492], ["Mg", 0.7614, 0.6097, 0.581], ["O", 0.4059, 0.327, 0.0474], ["O", 0.3213, 0.8092, 0.7686], ["Sr", 0.0179, 0.0826, 0.6265], ["O", 0.2271, 0.9364, 0.4576], ["Sr", 0.2239, 0.5466, 0.5225], ["Mg", 0.2266, 0.6022, 0.0611], ["O", 0.6746, 0.73, 0.2098], ["O", 0.2796, 0.2956, 0.2629], ["Mg", 0.6549, 0.2084, 0.8111], ["O", 0.9694, 0.9836, 0.4651], ["O", 0.5304, 0.3175, 0.7711], ["Mg", 0.0565, 0.3454, 0.0188], ["Mg", 0.8468, 0.0651, 0.3991], ["Sr", 0.3024, 0.2928, 0.465], ["Sr", 0.4829, 0.749, 0.1493], ["Mg", 0.2604, 0.1372, 0.296], ["O", 0.5025, 0.5898, 0.2738], ["N", 0.34, 0.6448, 0.9467], ["Mg", 0.2062, 0.2699, 0.7062], ["Mg", 0.4206, 0.7888, 0.9016], ["O", 0.4379, 0.9494, 0.5731], ["O", 0.0795, 0.9462, 0.2265], ["Sr", 0.654, 0.807, 0.599], ["Mg", 0.1503, 0.3881, 0.2629], ["N", 0.7928, 0.4897, 0.2877], ["Mg", 0.3236, 0.2634, 0.9159], ["Sr", 0.3954, 0.4469, 0.2196], ["Mg", 0.3226, 0.6454, 0.7725], ["O", 0.5456, 0.7971, 0.7686], ["Sr", 0.87, 0.0175, 0.9085], ["N", 0.6891, 0.1054, 0.9423], ["N", 0.3832, 0.7143, 0.5293], ["Sr", 0.1392, 0.7519, 0.2648], ["Mg", 0.111, 0.1343, 0.9334], ["O", 0.6025, 0.1223, 0.6872], ["Mg", 0.4225, 0.816, 0.6555], ["O", 0.9437, 0.2594, 0.5383], ["O", 0.8538, 0.2231, 0.3315], ["O", 0.109, 0.3876, 0.4205], ["Mg", 0.4426, 0.0164, 0.2553], ["Mg", 0.5744, 0.6466, 0.7912], ["Mg", 0.1859, 0.9811, 0.1195], ["Mg", 0.486, 0.6984, 0.3907], ["O", 0.3001, 0.3732, 0.8007], ["Mg", 0.6612, 0.5964, 0.3189], ["Mg", 0.0135, 0.3983, 0.5467], ["O", 0.8803, 0.4976, 0.5674], ["O", 0.9605, 0.1888, 0.9765], ["Sr", 0.9927, 0.1483, 0.1781], ["O", 0.4598, 0.5577, 0.7318], ["N", 0.0948, 0.6904, 0.0671], ["O", 0.3964, 0.4422, 0.5451], ["O", 0.7153, 0.6322, 0.7245], ["N", 0.0128, 0.3517, 0.1775], ["Sr", 0.7799, 0.3706, 0.4534], ["N", 0.4796, 0.9009, 0.9991], ["O", 0.1833, 0.61, 0.7103], ["O", 0.0975, 0.9074, 0.7012], ["O", 0.8574, 0.6136, 0.0475], ["Sr", 0.6674, 0.8961, 0.3248], ["Mg", 0.0131, 0.2542, 0.3961], ["N", 0.3104, 0.1741, 0.631], ["Sr", 0.6669, 0.9553, 0.0839], ["Mg", 0.2911, 0.239, 0.119], ["Sr", 0.9622, 0.3071, 0.7841], ["Sr", 0.9816, 0.6046, 0.7093], ["O", 0.7782, 0.3027, 0.8385], ["Sr", 0.1748, 0.7912, 0.5799], ["Sr", 0.7138, 0.4953, 0.0895], ["Sr", 0.1688, 0.7895, 0.8909], ["O", 0.22, 0.5247, 0.2036], ["O", 0.1123, 0.3959, 0.6652], ["Sr", 0.5473, 0.1885, 0.0647], ["O", 0.1891, 0.2539, 0.9985], ["Sr", 0.991, 0.5565, 0.1914], ["O", 0.1089, 0.1698, 0.7794], ["Sr", 0.6794, 0.4479, 0.7765], ["Sr", 0.5501, 0.087, 0.4802], ["Mg", 0.9769, 0.7898, 0.0132], ["Mg", 0.8137, 0.7291, 0.149], ["Sr", 0.2463, 0.0124, 0.7718], ["N", 0.0363, 0.4578, 0.8907], ["Sr", 0.4439, 0.4786, 0.9268], ["N", 0.7271, 0.9867, 0.4946], ["Mg", 0.4155, 0.4071, 0.6971], ["O", 0.3773, 0.1137, 0.3979], ["Mg", 0.9963, 0.5964, 0.9562], ["Mg", 0.448, 0.1837, 0.7257], ["Mg", 0.1668, 0.4684, 0.7953], ["Mg", 0.9613, 0.8559, 0.7491], ["N", 0.467, 0.8545, 0.3168], ["N", 0.1817, 0.9835, 0.9601], ["O", 0.835, 0.0241, 0.2458], ["O", 0.622, 0.5603, 0.9226], ["O", 0.8574, 0.747, 0.5747], ["Mg", 0.7366, 0.1562, 0.2304], ["Sr", 0.9141, 0.6552, 0.4177], ["O", 0.1002, 0.6741, 0.4407], ["Mg", 0.8668, 0.9041, 0.5514], ["Mg", 0.4808, 0.5805, 0.5657], ["Sr", 0.7717, 0.7219, 0.8962]]}, "run_times": ["r²SCAN and HSE06 on the channel's crystal in our DFT code (4 atoms): 11 s on 16 vCPUs (Intel Xeon).", "melt, quench and vibrations of the glass with PET-MAD, 6 runs (121 atoms): 2,590 to 3,122 s each on 4 vCPUs (AMD EPYC).", "r²SCAN relaxation of the glass in our DFT code, 6 runs (121 atoms): 208 to 707 s each on 16 vCPUs (Intel Xeon).", "levels of the glass in our DFT code, once with HSE06 and twice with dielectric-dependent PBE0, 6 runs (121 atoms): 624 to 1,468 s each on 16 vCPUs (Intel Xeon).", "melt and quench of the insulator on the channel with PET-MAD, 10 runs (303 atoms): 765 to 2,216 s each on 16 vCPUs (AMD EPYC, Intel Xeon).", "r²SCAN relaxation of the stack in our DFT code, 10 runs (393 atoms): 577 to 1,870 s each on 16 vCPUs (Intel Xeon)."]}